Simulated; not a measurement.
{"formula": "Cs2PtSe2", "space_group": "Immm", "property": "orbital make-up of the electronic states", "method": {"name": "r²SCAN+rVV10, with Löwdin's projections of the states", "program": "our DFT code", "known_error": "In our tests on 61 crystals, our DFT code and VASP agreed within 0.05 eV on a centre and 1 point on a share nine times in ten, but another choice of orbitals often changes a share by 10 to 60% of itself, and typically moves a centre by 0.1 eV, or by 0.3 for an early metal's d and 0.7 for a metal's p."}, "notes": ["Our DFT code projects the states on free atoms' orbitals, made orthogonal by Löwdin's method, and our own script averages over energy, so counts and shares are approximate.", "A shell's centre is the mean energy of the middle 80% of its filled states, over all its element's atoms, and its marks are the means around their 10% and 90% points. Its count includes its share of the bonds, so a formally empty shell has one too.", "Energies are from the valence-band top, and states are counted down to −12 eV, or −17 for Cs 5p and Se 4p. A shell may have gaps between its marks, so its centre is a mean and needn't be a level. Weight in a distant band can pull a mark far out, and the centre too.", "The shares of the highest filled and the lowest empty state are means over any states that are degenerate with them. Those within 0.3 eV can differ, since a flatter band nearby can outweigh that state.", "The rest of the states lies in shells that aren't named, such as most elements' outer s, or in no orbital, as between the atoms. Most metals' empty p shells aren't projected on, so their neighbours' counts and shares take in part of that weight.", "The empty d shell of Cs isn't projected on, so the other atoms' shares take in part of that weight.", "These states are calculated without spin–orbit coupling, which would split Cs 5p, Pt 5d and Se 4p.", "The remaining notes are on the crystal's structure and ground state.", "The gap in r²SCAN+rVV10 is typically 20 to 30% too narrow, by our tests."], "caution": "The crystal's structure or ground state is in some doubt; see the notes after the results.", "structure": {"cell": {"a": 3.823, "b": 7.754, "c": 10.629}, "sites": [["Cs", "4i", 0, 0, 0.3043], ["Pt", "2b", 0, 0.5, 0.5], ["Se", "4g", 0, 0.2074, 0]], "relaxed_in": "r²SCAN+rVV10", "starting_structure": "a calculated one, made by putting other elements into a structure from the Materials Project or the Crystallography Open Database and relaxing it with the learned potential PET-OMat"}, "values": {"filled_shells": {"Cs 5p": {"electrons_per_atom": 6.0, "centre_eV": -9.23, "lower_mark_eV": -9.8, "upper_mark_eV": -8.8}, "Pt 5d": {"electrons_per_atom": 8.8, "centre_eV": -2.64, "lower_mark_eV": -4.8, "upper_mark_eV": -0.9}, "Se 4p": {"electrons_per_atom": 4.8, "centre_eV": -2.75, "lower_mark_eV": -5.3, "upper_mark_eV": -0.8}}, "shares_within_0.3_eV_of_the_valence_band_top_percent": {"Se 4p": 55, "Pt 5d": 39, "the rest": 5}, "shares_within_0.3_eV_of_the_conduction_band_bottom_percent": {"Se 4p": 43, "Pt 5d": 34, "the rest": 23}, "shares_of_the_highest_filled_state_percent": {"Se 4p": 60, "Pt 5d": 37, "the rest": 3}, "shares_of_the_lowest_empty_state_percent": {"Se 4p": 40, "Pt 5d": 35, "the rest": 25}}, "ground_state": {"method": "r²SCAN+rVV10", "program": "our DFT code", "energy_above_hull_meV_per_atom": 0, "magnetic_order": "none"}, "notes_on_the_results": {"notes": ["The highest energy at which Cs 5p holds most of the states is −8.55 eV, and the next band begins 2.70 eV above that.", "The remaining notes are on the crystal's structure and ground state.", "Learned potentials relaxed some other structures of this formula and put them higher, and DFT didn't calculate them, so one may still be lower."]}, "run_times": {"this_property": ["Our DFT code, r²SCAN+rVV10 single point with density of states (5 atoms, 7×7×7 k-mesh, 16×16×16 k-mesh for the density of states): 46 s on 16 vCPUs (Intel Xeon)."]}}